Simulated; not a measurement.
{"material": "amorphous Lu₀.₇Hf₀.₃O₁.₆₅ on GaN", "family": "amorphous insulators on GaN and silicon carbide", "design": {"channel": "GaN", "host": "Lu", "guest": "Hf", "share": 0.3, "nitrogen": 0}, "what": "one periodic stack of amorphous Lu₀.₇Hf₀.₃O₁.₆₅ and GaN(0001), with two interfaces", "formula": "Ga120Hf12Lu28H18N120O75", "method": "Quenched from the melt with the learned potential PET-MAD, and partly relaxed in r²SCAN with the channel's inner planes held. The barriers use this stack's line-up, HSE06 edges for the channel, and dielectric-dependent PBE0 edges for the vibrating glass. The channel is two mirrored halves, whose backs are capped with hydrogen and face each other across a gap.", "check_against_measurements": {"summary": "Barriers for holes were compared with 18 photoemission values from three groups, mostly of simple oxides on GaN. A change of insulator within one group's values was 0.63 eV off, against 1.03 eV for predicting no change, but among the metal oxides alone it was hardly better than predicting no change. Barriers for electrons failed the same check (1.6 eV off, no better than no change), and oxynitrides, the interface's own dipole and the other properties are unchecked.", "properties": {"barrier for holes": {"bar": "missed, with an error in a change of 0.63 eV, where 0.5 was allowed and predicting no change gives 1.03", "least_change_taken_as_resolved": "0.65 eV"}}, "failed": {"barrier for electrons": "an error in a change of 1.63 eV, against a bar of 0.50 and 1.60 for predicting no change"}}, "known_limit": "Against 12 measured cases on GaN and SiC, ten of this method's conduction edges were within about 0.8 eV, as often high as low. MgO's was about 3 eV too low, and that of an oxide of Al and Ti 1.5 eV too high. So a change in the barrier for electrons between insulators was no better than predicting none.", "caveats": ["By our own rule, a cell is partly crystallised if its cations' strongest Bragg peak is over half a perfect crystal's. Glassy ones have 0.15 to 0.4 of it, and some lie between.", "The hybrid's gaps of these glasses can miss those of real films by about 2 eV either way. Silica's is 9.9 eV against a measured 8.9 (Afanas'ev and Stesmans, 2000), and MgO's barriers on GaN are 2.3 eV for holes and 0.1 for electrons, against a measured 1.2 and 2.8 (Supardan and colleagues, 2019)."], "quench_ps": 13.8, "partly_crystallised": false, "strongest_bragg_peak_of_the_cations": 0.333, "barriers_ev": {"electrons": 1.175, "holes": 1.469}, "r2scan_gap_at_one_k_point_ev": 2.359, "largest_force_left_ev_angstrom": 0.375, "structure_from_learned_potential": {"lattice_angstrom": [[9.567, 5.524, 0.0], [-9.567, 5.524, 0.0], [0.0, 0.0, 44.895]], "sites_fractional": [["Ga", 0.9952, 0.4987, 0.6268], ["Ga", 0.1645, 0.8323, 0.625], ["Ga", 0.9991, 0.0012, 0.6244], ["Ga", 0.1567, 0.3316, 0.6246], ["Ga", 0.3287, 0.6662, 0.6254], ["Ga", 0.3293, 0.1667, 0.6236], ["Ga", 0.4946, 0.4998, 0.623], ["Ga", 0.6599, 0.8309, 0.6251], ["Ga", 0.4968, 0.9976, 0.6259], ["Ga", 0.6644, 0.3375, 0.623], ["Ga", 0.8332, 0.6696, 0.623], ["Ga", 0.8303, 0.1679, 0.625], ["N", 0.1619, 0.6649, 0.6111], ["N", 0.3318, 0.9993, 0.6112], ["N", 0.1629, 0.1681, 0.61], ["N", 0.3266, 0.4992, 0.6108], ["N", 0.4952, 0.8326, 0.6106], ["N", 0.4961, 0.3333, 0.6095], ["N", 0.6632, 0.6671, 0.6103], ["N", 0.8287, 0.9992, 0.6113], ["N", 0.6619, 0.1661, 0.6114], ["N", 0.8333, 0.5022, 0.6101], ["N", 0.0007, 0.8355, 0.61], ["N", 0.9933, 0.3334, 0.6103], ["Ga", 0.1658, 0.6661, 0.5676], ["Ga", 0.3334, 0.9996, 0.5673], ["Ga", 0.1661, 0.167, 0.5669], ["Ga", 0.3321, 0.5, 0.5671], ["Ga", 0.4993, 0.8332, 0.5672], ["Ga", 0.4995, 0.3332, 0.5664], ["Ga", 0.6664, 0.6671, 0.5668], ["Ga", 0.8328, 0.9999, 0.5675], ["Ga", 0.666, 0.1661, 0.5674], ["Ga", 0.8343, 0.5004, 0.5669], ["Ga", 0.0007, 0.8339, 0.5668], ["Ga", 0.9991, 0.3337, 0.5671], ["N", 0.0, 0.5, 0.5529], ["N", 0.1667, 0.8333, 0.5529], ["N", 0.0, 0.0, 0.5529], ["N", 0.1667, 0.3333, 0.5529], ["N", 0.3333, 0.6667, 0.5529], ["N", 0.3333, 0.1667, 0.5529], ["N", 0.5, 0.5, 0.5529], ["N", 0.6667, 0.8333, 0.5529], ["N", 0.5, 0.0, 0.5529], ["N", 0.6667, 0.3333, 0.5529], ["N", 0.8333, 0.6667, 0.5529], ["N", 0.8333, 0.1667, 0.5529], ["Ga", 0.0, 0.5, 0.5093], ["Ga", 0.1667, 0.8333, 0.5093], ["Ga", 0.0, 0.0, 0.5093], ["Ga", 0.1667, 0.3333, 0.5093], ["Ga", 0.3333, 0.6667, 0.5093], ["Ga", 0.3333, 0.1667, 0.5093], ["Ga", 0.5, 0.5, 0.5093], ["Ga", 0.6667, 0.8333, 0.5093], ["Ga", 0.5, 0.0, 0.5093], ["Ga", 0.6667, 0.3333, 0.5093], ["Ga", 0.8333, 0.6667, 0.5093], ["Ga", 0.8333, 0.1667, 0.5093], ["N", 0.1667, 0.6667, 0.495], ["N", 0.3333, 1.0, 0.495], ["N", 0.1667, 0.1667, 0.495], ["N", 0.3333, 0.5, 0.495], ["N", 0.5, 0.8333, 0.495], ["N", 0.5, 0.3333, 0.495], ["N", 0.6667, 0.6667, 0.495], ["N", 0.8333, 1.0, 0.495], ["N", 0.6667, 0.1667, 0.495], ["N", 0.8333, 0.5, 0.495], ["N", 0.0, 0.8333, 0.495], ["N", 1.0, 0.3333, 0.495], ["Ga", 0.1667, 0.6667, 0.4514], ["Ga", 0.3333, 1.0, 0.4514], ["Ga", 0.1667, 0.1667, 0.4514], ["Ga", 0.3333, 0.5, 0.4514], ["Ga", 0.5, 0.8333, 0.4514], ["Ga", 0.5, 0.3333, 0.4514], ["Ga", 0.6667, 0.6667, 0.4514], ["Ga", 0.8333, 1.0, 0.4514], ["Ga", 0.6667, 0.1667, 0.4514], ["Ga", 0.8333, 0.5, 0.4514], ["Ga", 0.0, 0.8333, 0.4514], ["Ga", 1.0, 0.3333, 0.4514], ["N", 0.0, 0.5, 0.4372], ["N", 0.1667, 0.8333, 0.4372], ["N", 0.0, 0.0, 0.4372], ["N", 0.1667, 0.3333, 0.4372], ["N", 0.3333, 0.6667, 0.4372], ["N", 0.3333, 0.1667, 0.4372], ["N", 0.5, 0.5, 0.4372], ["N", 0.6667, 0.8333, 0.4372], ["N", 0.5, 0.0, 0.4372], ["N", 0.6667, 0.3333, 0.4372], ["N", 0.8333, 0.6667, 0.4372], ["N", 0.8333, 0.1667, 0.4372], ["Ga", 0.0, 0.5, 0.3936], ["Ga", 0.1667, 0.8333, 0.3936], ["Ga", 0.0, 0.0, 0.3936], ["Ga", 0.1667, 0.3333, 0.3936], ["Ga", 0.3333, 0.6667, 0.3936], ["Ga", 0.3333, 0.1667, 0.3936], ["Ga", 0.5, 0.5, 0.3936], ["Ga", 0.6667, 0.8333, 0.3936], ["Ga", 0.5, 0.0, 0.3936], ["Ga", 0.6667, 0.3333, 0.3936], ["Ga", 0.8333, 0.6667, 0.3936], ["Ga", 0.8333, 0.1667, 0.3936], ["N", 0.1667, 0.6667, 0.3793], ["N", 0.3333, 1.0, 0.3793], ["N", 0.1667, 0.1667, 0.3793], ["N", 0.3333, 0.5, 0.3793], ["N", 0.5, 0.8333, 0.3793], ["N", 0.5, 0.3333, 0.3793], ["N", 0.6667, 0.6667, 0.3793], ["N", 0.8333, 1.0, 0.3793], ["N", 0.6667, 0.1667, 0.3793], ["N", 0.8333, 0.5, 0.3793], ["N", 0.0, 0.8333, 0.3793], ["N", 1.0, 0.3333, 0.3793], ["H", 0.3333, 1.0, 0.3566], ["H", 0.1667, 0.1667, 0.3566], ["H", 0.3333, 0.5, 0.3566], ["H", 0.5, 0.8333, 0.3566], ["H", 0.6667, 0.6667, 0.3566], ["H", 0.6667, 0.1667, 0.3566], ["H", 0.8333, 0.5, 0.3566], ["H", 0.0, 0.8333, 0.3566], ["H", 1.0, 0.3333, 0.3566], ["Ga", 0.0006, 0.5037, 0.0022], ["Ga", 0.1665, 0.8335, 0.9999], ["Ga", 0.9961, 0.9996, 0.0015], ["Ga", 0.1691, 0.3306, 0.0021], ["Ga", 0.33, 0.6622, 0.9989], ["Ga", 0.3322, 0.1661, 0.0007], ["Ga", 0.4948, 0.4973, 0.9998], ["Ga", 0.6695, 0.8352, 0.9993], ["Ga", 0.501, 0.9935, 0.9989], ["Ga", 0.6702, 0.3381, 0.9988], ["Ga", 0.8347, 0.6674, 0.9997], ["Ga", 0.8346, 0.1686, 0.0003], ["N", 0.1684, 0.6696, 0.0148], ["N", 0.3357, 1.0, 0.0134], ["N", 0.1661, 0.1631, 0.0152], ["N", 0.3321, 0.4982, 0.0152], ["N", 0.5002, 0.8293, 0.0139], ["N", 0.4996, 0.3325, 0.014], ["N", 0.665, 0.6654, 0.0129], ["N", 0.8314, 0.0012, 0.0151], ["N", 0.6661, 0.1672, 0.013], ["N", 0.8324, 0.5008, 0.0151], ["N", 0.9991, 0.8339, 0.0146], ["N", 0.0023, 0.3348, 0.0144], ["Ga", 0.1677, 0.6675, 0.0579], ["Ga", 0.334, 0.9999, 0.0574], ["Ga", 0.1668, 0.166, 0.0585], ["Ga", 0.3337, 0.5005, 0.0581], ["Ga", 0.5001, 0.8328, 0.0573], ["Ga", 0.5003, 0.3334, 0.0576], ["Ga", 0.6665, 0.6666, 0.0571], ["Ga", 0.8327, 0.9999, 0.0582], ["Ga", 0.6663, 0.1668, 0.0571], ["Ga", 0.8327, 0.5, 0.0581], ["Ga", 0.9999, 0.833, 0.0578], ["Ga", 0.0002, 0.3334, 0.058], ["N", 0.0, 0.5, 0.0721], ["N", 0.1667, 0.8333, 0.0721], ["N", 0.0, 0.0, 0.0721], ["N", 0.1667, 0.3333, 0.0721], ["N", 0.3333, 0.6667, 0.0721], ["N", 0.3333, 0.1667, 0.0721], ["N", 0.5, 0.5, 0.0721], ["N", 0.6667, 0.8333, 0.0721], ["N", 0.5, 0.0, 0.0721], ["N", 0.6667, 0.3333, 0.0721], ["N", 0.8333, 0.6667, 0.0721], ["N", 0.8333, 0.1667, 0.0721], ["Ga", 0.0, 0.5, 0.1157], ["Ga", 0.1667, 0.8333, 0.1157], ["Ga", 0.0, 0.0, 0.1157], ["Ga", 0.1667, 0.3333, 0.1157], ["Ga", 0.3333, 0.6667, 0.1157], ["Ga", 0.3333, 0.1667, 0.1157], ["Ga", 0.5, 0.5, 0.1157], ["Ga", 0.6667, 0.8333, 0.1157], ["Ga", 0.5, 0.0, 0.1157], ["Ga", 0.6667, 0.3333, 0.1157], ["Ga", 0.8333, 0.6667, 0.1157], ["Ga", 0.8333, 0.1667, 0.1157], ["N", 0.1667, 0.6667, 0.13], ["N", 0.3333, 1.0, 0.13], ["N", 0.1667, 0.1667, 0.13], ["N", 0.3333, 0.5, 0.13], ["N", 0.5, 0.8333, 0.13], ["N", 0.5, 0.3333, 0.13], ["N", 0.6667, 0.6667, 0.13], ["N", 0.8333, 1.0, 0.13], ["N", 0.6667, 0.1667, 0.13], ["N", 0.8333, 0.5, 0.13], ["N", 0.0, 0.8333, 0.13], ["N", 1.0, 0.3333, 0.13], ["Ga", 0.1667, 0.6667, 0.1736], ["Ga", 0.3333, 1.0, 0.1736], ["Ga", 0.1667, 0.1667, 0.1736], ["Ga", 0.3333, 0.5, 0.1736], ["Ga", 0.5, 0.8333, 0.1736], ["Ga", 0.5, 0.3333, 0.1736], ["Ga", 0.6667, 0.6667, 0.1736], ["Ga", 0.8333, 1.0, 0.1736], ["Ga", 0.6667, 0.1667, 0.1736], ["Ga", 0.8333, 0.5, 0.1736], ["Ga", 0.0, 0.8333, 0.1736], ["Ga", 1.0, 0.3333, 0.1736], ["N", 0.0, 0.5, 0.1878], ["N", 0.1667, 0.8333, 0.1878], ["N", 0.0, 0.0, 0.1878], ["N", 0.1667, 0.3333, 0.1878], ["N", 0.3333, 0.6667, 0.1878], ["N", 0.3333, 0.1667, 0.1878], ["N", 0.5, 0.5, 0.1878], ["N", 0.6667, 0.8333, 0.1878], ["N", 0.5, 0.0, 0.1878], ["N", 0.6667, 0.3333, 0.1878], ["N", 0.8333, 0.6667, 0.1878], ["N", 0.8333, 0.1667, 0.1878], ["Ga", 0.0, 0.5, 0.2314], ["Ga", 0.1667, 0.8333, 0.2314], ["Ga", 0.0, 0.0, 0.2314], ["Ga", 0.1667, 0.3333, 0.2314], ["Ga", 0.3333, 0.6667, 0.2314], ["Ga", 0.3333, 0.1667, 0.2314], ["Ga", 0.5, 0.5, 0.2314], ["Ga", 0.6667, 0.8333, 0.2314], ["Ga", 0.5, 0.0, 0.2314], ["Ga", 0.6667, 0.3333, 0.2314], ["Ga", 0.8333, 0.6667, 0.2314], ["Ga", 0.8333, 0.1667, 0.2314], ["N", 0.1667, 0.6667, 0.2457], ["N", 0.3333, 1.0, 0.2457], ["N", 0.1667, 0.1667, 0.2457], ["N", 0.3333, 0.5, 0.2457], ["N", 0.5, 0.8333, 0.2457], ["N", 0.5, 0.3333, 0.2457], ["N", 0.6667, 0.6667, 0.2457], ["N", 0.8333, 1.0, 0.2457], ["N", 0.6667, 0.1667, 0.2457], ["N", 0.8333, 0.5, 0.2457], ["N", 0.0, 0.8333, 0.2457], ["N", 1.0, 0.3333, 0.2457], ["H", 0.3333, 1.0, 0.2684], ["H", 0.1667, 0.1667, 0.2684], ["H", 0.3333, 0.5, 0.2684], ["H", 0.5, 0.8333, 0.2684], ["H", 0.6667, 0.6667, 0.2684], ["H", 0.6667, 0.1667, 0.2684], ["H", 0.8333, 0.5, 0.2684], ["H", 0.0, 0.8333, 0.2684], ["H", 1.0, 0.3333, 0.2684], ["O", 0.6526, 0.9525, 0.7213], ["O", 0.3124, 0.8358, 0.7915], ["O", 0.89, 0.2876, 0.7853], ["O", 0.1397, 0.3239, 0.6657], ["O", 0.839, 0.6611, 0.9588], ["O", 0.0518, 0.0943, 0.8277], ["Lu", 0.3112, 0.3327, 0.6853], ["Lu", 0.5039, 0.1593, 0.9393], ["O", 0.8259, 0.1713, 0.6668], ["Lu", 0.3316, 0.0199, 0.6932], ["O", 0.8325, 0.6761, 0.6641], ["O", 0.5026, 0.9822, 0.9575], ["Hf", 0.8405, 0.0207, 0.9328], ["O", 0.8031, 0.2871, 0.7239], ["O", 0.4516, 0.0535, 0.8968], ["O", 0.348, 0.3652, 0.7308], ["O", 0.6062, 0.0066, 0.7912], ["Lu", 0.4894, 0.7883, 0.9333], ["O", 0.4505, 0.3814, 0.8431], ["Lu", 0.4496, 0.0426, 0.8095], ["Lu", 0.9932, 0.8287, 0.6914], ["O", 0.3024, 0.0746, 0.8432], ["O", 0.8917, 0.2365, 0.8429], ["Hf", 0.0362, 0.374, 0.8725], ["Lu", 0.1329, 0.9913, 0.9346], ["Lu", 0.0402, 0.0515, 0.7475], ["O", 0.5855, 0.6655, 0.8398], ["Lu", 0.7659, 0.1179, 0.7558], ["O", 0.166, 0.8326, 0.6668], ["O", 0.2172, 0.416, 0.9034], ["Hf", 0.6084, 0.525, 0.8148], ["O", 0.4748, 0.4767, 0.9584], ["O", 0.4982, 0.9965, 0.6686], ["O", 0.6704, 0.5496, 0.7324], ["O", 0.6886, 0.8599, 0.9577], ["O", 0.8341, 0.638, 0.8981], ["O", 0.3523, 0.6689, 0.8336], ["O", 0.6866, 0.4148, 0.785], ["O", 0.618, 0.208, 0.8429], ["Lu", 0.6587, 0.5313, 0.9319], ["Lu", 0.4671, 0.23, 0.8703], ["Hf", 0.5389, 0.8143, 0.8154], ["O", 0.048, 0.911, 0.7811], ["O", 0.1578, 0.7619, 0.846], ["O", 0.331, 0.683, 0.6665], ["Lu", 0.0038, 0.6625, 0.9333], ["O", 0.2317, 0.1616, 0.9014], ["Hf", 0.9527, 0.6408, 0.8628], ["O", 0.4407, 0.4335, 0.7858], ["O", 0.3548, 0.7288, 0.894], ["O", 0.862, 0.1817, 0.9591], ["O", 0.3823, 0.151, 0.7811], ["O", 0.6712, 0.3574, 0.664], ["Lu", 0.9955, 0.3348, 0.699], ["Lu", 0.2897, 0.2299, 0.8106], ["O", 0.9845, 0.0071, 0.9603], ["O", 0.9256, 0.8113, 0.8478], ["Lu", 0.8506, 0.5956, 0.7601], ["Lu", 0.7431, 0.7841, 0.8783], ["O", 0.8603, 0.8608, 0.721], ["Hf", 0.3184, 0.8651, 0.876], ["O", 0.0375, 0.6492, 0.783], ["O", 0.3222, 0.1626, 0.9575], ["O", 0.328, 0.8384, 0.7181], ["O", 0.0131, 0.6888, 0.7243], ["O", 0.6411, 0.8333, 0.6663], ["O", 0.1875, 0.4894, 0.7875], ["Hf", 0.9014, 0.9039, 0.8089], ["O", 0.0097, 0.5225, 0.8955], ["Lu", 0.6658, 0.5212, 0.686], ["O", 0.4874, 0.93, 0.8465], ["Lu", 0.8271, 0.9949, 0.6888], ["O", 0.7599, 0.6997, 0.7883], ["O", 0.0011, 0.4936, 0.6677], ["O", 0.1427, 0.2302, 0.7776], ["Lu", 0.3871, 0.5564, 0.8683], ["O", 0.4871, 0.4914, 0.6644], ["O", 0.1744, 0.3137, 0.9605], ["Hf", 0.0509, 0.2944, 0.8063], ["O", 0.0004, 0.5091, 0.9612], ["O", 0.1791, 0.4996, 0.7233], ["O", 0.0043, 0.4985, 0.8376], ["O", 0.4982, 0.1963, 0.7159], ["O", 0.9894, 0.9895, 0.6651], ["Lu", 0.1007, 0.0099, 0.8674], ["O", 0.1799, 0.3797, 0.8436], ["Lu", 0.0386, 0.3686, 0.9393], ["Lu", 0.6719, 0.7653, 0.7479], ["O", 0.5574, 0.6337, 0.9033], ["O", 0.4942, 0.6976, 0.7785], ["O", 0.1647, 0.9858, 0.7226], ["O", 0.7404, 0.9237, 0.837], ["O", 0.8366, 0.9752, 0.7741], ["Lu", 0.1558, 0.6532, 0.695], ["O", 0.5009, 0.3385, 0.9111], ["O", 0.7706, 0.5238, 0.8398], ["O", 0.9225, 0.2188, 0.9023], ["O", 0.3276, 0.6473, 0.9591], ["O", 0.9506, 0.1495, 0.7228], ["Lu", 0.1771, 0.8416, 0.7569], ["O", 0.6846, 0.9366, 0.9003], ["O", 0.9383, 0.9527, 0.9027], ["O", 0.4743, 0.6613, 0.7219], ["O", 0.6626, 0.347, 0.9577], ["Hf", 0.3204, 0.3362, 0.9301], ["Lu", 0.6608, 0.1978, 0.6897], ["Lu", 0.7953, 0.3564, 0.8184], ["O", 0.3213, 0.1684, 0.6645], ["Hf", 0.3302, 0.5159, 0.7532], ["O", 0.1335, 0.8505, 0.8969], ["Lu", 0.5055, 0.3263, 0.7519], ["Hf", 0.4839, 0.8134, 0.6952], ["O", 0.1507, 0.8373, 0.959], ["Lu", 0.7035, 0.0709, 0.8631], ["Hf", 0.1801, 0.6488, 0.811]]}, "structure_after_r2scan": {"lattice_angstrom": [[9.567, 5.524, 0.0], [-9.567, 5.524, 0.0], [0.0, 0.0, 44.895]], "sites_fractional": [["Ga", 0.999, 0.5008, 0.6263], ["Ga", 0.1667, 0.8347, 0.6252], ["Ga", 0.0008, 0.0019, 0.6246], ["Ga", 0.1606, 0.3331, 0.6246], ["Ga", 0.3336, 0.6697, 0.6256], ["Ga", 0.3315, 0.1677, 0.6235], ["Ga", 0.4985, 0.501, 0.6238], ["Ga", 0.6631, 0.8341, 0.6254], ["Ga", 0.4989, 0.0001, 0.6259], ["Ga", 0.667, 0.3359, 0.6228], ["Ga", 0.834, 0.669, 0.6237], ["Ga", 0.8333, 0.1707, 0.625], ["N", 0.1662, 0.6679, 0.6113], ["N", 0.3334, 0.0007, 0.6109], ["N", 0.1649, 0.1688, 0.6101], ["N", 0.3308, 0.5013, 0.6113], ["N", 0.4988, 0.8352, 0.6106], ["N", 0.4989, 0.3347, 0.6097], ["N", 0.6655, 0.6691, 0.6108], ["N", 0.8316, 0.0015, 0.6113], ["N", 0.6648, 0.1662, 0.6109], ["N", 0.8354, 0.503, 0.6101], ["N", 0.0012, 0.8352, 0.6104], ["N", 0.9974, 0.3353, 0.6103], ["Ga", 0.1665, 0.6667, 0.5677], ["Ga", 0.3336, 0.9998, 0.5673], ["Ga", 0.1662, 0.167, 0.567], ["Ga", 0.3327, 0.5003, 0.5675], ["Ga", 0.4998, 0.8337, 0.5674], ["Ga", 0.4998, 0.3335, 0.5667], ["Ga", 0.6666, 0.6674, 0.5672], ["Ga", 0.833, 0.0003, 0.5676], ["Ga", 0.6663, 0.166, 0.5673], ["Ga", 0.8345, 0.5007, 0.567], ["Ga", 0.0006, 0.8338, 0.5671], ["Ga", 0.9996, 0.3338, 0.5672], ["N", 0.0, 0.5, 0.5529], ["N", 0.1667, 0.8333, 0.5529], ["N", 0.0, 0.0, 0.5529], ["N", 0.1667, 0.3333, 0.5529], ["N", 0.3333, 0.6667, 0.5529], ["N", 0.3333, 0.1667, 0.5529], ["N", 0.5, 0.5, 0.5529], ["N", 0.6667, 0.8333, 0.5529], ["N", 0.5, 0.0, 0.5529], ["N", 0.6667, 0.3333, 0.5529], ["N", 0.8333, 0.6667, 0.5529], ["N", 0.8333, 0.1667, 0.5529], ["Ga", 0.0, 0.5, 0.5093], ["Ga", 0.1667, 0.8333, 0.5093], ["Ga", 0.0, 0.0, 0.5093], ["Ga", 0.1667, 0.3333, 0.5093], ["Ga", 0.3333, 0.6667, 0.5093], ["Ga", 0.3333, 0.1667, 0.5093], ["Ga", 0.5, 0.5, 0.5093], ["Ga", 0.6667, 0.8333, 0.5093], ["Ga", 0.5, 0.0, 0.5093], ["Ga", 0.6667, 0.3333, 0.5093], ["Ga", 0.8333, 0.6667, 0.5093], ["Ga", 0.8333, 0.1667, 0.5093], ["N", 0.1667, 0.6667, 0.495], ["N", 0.3333, 1.0, 0.495], ["N", 0.1667, 0.1667, 0.495], ["N", 0.3333, 0.5, 0.495], ["N", 0.5, 0.8333, 0.495], ["N", 0.5, 0.3333, 0.495], ["N", 0.6667, 0.6667, 0.495], ["N", 0.8333, 1.0, 0.495], ["N", 0.6667, 0.1667, 0.495], ["N", 0.8333, 0.5, 0.495], ["N", 0.0, 0.8333, 0.495], ["N", 1.0, 0.3333, 0.495], ["Ga", 0.1667, 0.6667, 0.4514], ["Ga", 0.3333, 1.0, 0.4514], ["Ga", 0.1667, 0.1667, 0.4514], ["Ga", 0.3333, 0.5, 0.4514], ["Ga", 0.5, 0.8333, 0.4514], ["Ga", 0.5, 0.3333, 0.4514], ["Ga", 0.6667, 0.6667, 0.4514], ["Ga", 0.8333, 1.0, 0.4514], ["Ga", 0.6667, 0.1667, 0.4514], ["Ga", 0.8333, 0.5, 0.4514], ["Ga", 0.0, 0.8333, 0.4514], ["Ga", 1.0, 0.3333, 0.4514], ["N", 0.0, 0.5, 0.4372], ["N", 0.1667, 0.8333, 0.4372], ["N", 0.0, 0.0, 0.4372], ["N", 0.1667, 0.3333, 0.4372], ["N", 0.3333, 0.6667, 0.4372], ["N", 0.3333, 0.1667, 0.4372], ["N", 0.5, 0.5, 0.4372], ["N", 0.6667, 0.8333, 0.4372], ["N", 0.5, 0.0, 0.4372], ["N", 0.6667, 0.3333, 0.4372], ["N", 0.8333, 0.6667, 0.4372], ["N", 0.8333, 0.1667, 0.4372], ["Ga", 0.0, 0.5, 0.3936], ["Ga", 0.1667, 0.8333, 0.3936], ["Ga", 0.0, 0.0, 0.3936], ["Ga", 0.1667, 0.3333, 0.3936], ["Ga", 0.3333, 0.6667, 0.3936], ["Ga", 0.3333, 0.1667, 0.3936], ["Ga", 0.5, 0.5, 0.3936], ["Ga", 0.6667, 0.8333, 0.3936], ["Ga", 0.5, 0.0, 0.3936], ["Ga", 0.6667, 0.3333, 0.3936], ["Ga", 0.8333, 0.6667, 0.3936], ["Ga", 0.8333, 0.1667, 0.3936], ["N", 0.1667, 0.6667, 0.3793], ["N", 0.3333, 1.0, 0.3793], ["N", 0.1667, 0.1667, 0.3793], ["N", 0.3333, 0.5, 0.3793], ["N", 0.5, 0.8333, 0.3793], ["N", 0.5, 0.3333, 0.3793], ["N", 0.6667, 0.6667, 0.3793], ["N", 0.8333, 1.0, 0.3793], ["N", 0.6667, 0.1667, 0.3793], ["N", 0.8333, 0.5, 0.3793], ["N", 0.0, 0.8333, 0.3793], ["N", 1.0, 0.3333, 0.3793], ["H", 0.3333, 1.0, 0.3566], ["H", 0.1667, 0.1667, 0.3566], ["H", 0.3333, 0.5, 0.3566], ["H", 0.5, 0.8333, 0.3566], ["H", 0.6667, 0.6667, 0.3566], ["H", 0.6667, 0.1667, 0.3566], ["H", 0.8333, 0.5, 0.3566], ["H", 0.0, 0.8333, 0.3566], ["H", 1.0, 0.3333, 0.3566], ["Ga", 0.002, 0.5028, 0.0021], ["Ga", 0.1674, 0.8329, 0.0004], ["Ga", 0.9978, 0.9997, 0.0019], ["Ga", 0.1701, 0.3307, 0.0014], ["Ga", 0.3316, 0.6625, 0.999], ["Ga", 0.3338, 0.1661, 0.001], ["Ga", 0.4959, 0.497, 0.9998], ["Ga", 0.6709, 0.8349, 0.9996], ["Ga", 0.5022, 0.9925, 0.9991], ["Ga", 0.6714, 0.3376, 0.9992], ["Ga", 0.8364, 0.667, 0.9999], ["Ga", 0.8361, 0.1684, 0.9998], ["N", 0.1695, 0.6688, 0.0149], ["N", 0.3371, 0.9998, 0.0136], ["N", 0.1677, 0.164, 0.0151], ["N", 0.3329, 0.4977, 0.015], ["N", 0.5019, 0.829, 0.0141], ["N", 0.501, 0.3326, 0.0142], ["N", 0.6664, 0.6651, 0.013], ["N", 0.8328, 0.0017, 0.015], ["N", 0.6678, 0.1666, 0.013], ["N", 0.8343, 0.5003, 0.0152], ["N", 0.0003, 0.834, 0.0149], ["N", 0.0034, 0.334, 0.0143], ["Ga", 0.1677, 0.6674, 0.0579], ["Ga", 0.3341, 0.9999, 0.0574], ["Ga", 0.167, 0.1664, 0.0583], ["Ga", 0.3336, 0.5003, 0.0579], ["Ga", 0.5002, 0.8327, 0.0574], ["Ga", 0.5004, 0.3335, 0.0576], ["Ga", 0.6665, 0.6665, 0.0571], ["Ga", 0.8327, 0.0001, 0.0581], ["Ga", 0.6666, 0.1667, 0.057], ["Ga", 0.833, 0.5, 0.0581], ["Ga", 0.9999, 0.833, 0.0579], ["Ga", 0.0004, 0.3332, 0.0579], ["N", 0.0, 0.5, 0.0721], ["N", 0.1667, 0.8333, 0.0721], ["N", 0.0, 0.0, 0.0721], ["N", 0.1667, 0.3333, 0.0721], ["N", 0.3333, 0.6667, 0.0721], ["N", 0.3333, 0.1667, 0.0721], ["N", 0.5, 0.5, 0.0721], ["N", 0.6667, 0.8333, 0.0721], ["N", 0.5, 0.0, 0.0721], ["N", 0.6667, 0.3333, 0.0721], ["N", 0.8333, 0.6667, 0.0721], ["N", 0.8333, 0.1667, 0.0721], ["Ga", 0.0, 0.5, 0.1157], ["Ga", 0.1667, 0.8333, 0.1157], ["Ga", 0.0, 0.0, 0.1157], ["Ga", 0.1667, 0.3333, 0.1157], ["Ga", 0.3333, 0.6667, 0.1157], ["Ga", 0.3333, 0.1667, 0.1157], ["Ga", 0.5, 0.5, 0.1157], ["Ga", 0.6667, 0.8333, 0.1157], ["Ga", 0.5, 0.0, 0.1157], ["Ga", 0.6667, 0.3333, 0.1157], ["Ga", 0.8333, 0.6667, 0.1157], ["Ga", 0.8333, 0.1667, 0.1157], ["N", 0.1667, 0.6667, 0.13], ["N", 0.3333, 1.0, 0.13], ["N", 0.1667, 0.1667, 0.13], ["N", 0.3333, 0.5, 0.13], ["N", 0.5, 0.8333, 0.13], ["N", 0.5, 0.3333, 0.13], ["N", 0.6667, 0.6667, 0.13], ["N", 0.8333, 1.0, 0.13], ["N", 0.6667, 0.1667, 0.13], ["N", 0.8333, 0.5, 0.13], ["N", 0.0, 0.8333, 0.13], ["N", 1.0, 0.3333, 0.13], ["Ga", 0.1667, 0.6667, 0.1736], ["Ga", 0.3333, 1.0, 0.1736], ["Ga", 0.1667, 0.1667, 0.1736], ["Ga", 0.3333, 0.5, 0.1736], ["Ga", 0.5, 0.8333, 0.1736], ["Ga", 0.5, 0.3333, 0.1736], ["Ga", 0.6667, 0.6667, 0.1736], ["Ga", 0.8333, 1.0, 0.1736], ["Ga", 0.6667, 0.1667, 0.1736], ["Ga", 0.8333, 0.5, 0.1736], ["Ga", 0.0, 0.8333, 0.1736], ["Ga", 1.0, 0.3333, 0.1736], ["N", 0.0, 0.5, 0.1878], ["N", 0.1667, 0.8333, 0.1878], ["N", 0.0, 0.0, 0.1878], ["N", 0.1667, 0.3333, 0.1878], ["N", 0.3333, 0.6667, 0.1878], ["N", 0.3333, 0.1667, 0.1878], ["N", 0.5, 0.5, 0.1878], ["N", 0.6667, 0.8333, 0.1878], ["N", 0.5, 0.0, 0.1878], ["N", 0.6667, 0.3333, 0.1878], ["N", 0.8333, 0.6667, 0.1878], ["N", 0.8333, 0.1667, 0.1878], ["Ga", 0.0, 0.5, 0.2314], ["Ga", 0.1667, 0.8333, 0.2314], ["Ga", 0.0, 0.0, 0.2314], ["Ga", 0.1667, 0.3333, 0.2314], ["Ga", 0.3333, 0.6667, 0.2314], ["Ga", 0.3333, 0.1667, 0.2314], ["Ga", 0.5, 0.5, 0.2314], ["Ga", 0.6667, 0.8333, 0.2314], ["Ga", 0.5, 0.0, 0.2314], ["Ga", 0.6667, 0.3333, 0.2314], ["Ga", 0.8333, 0.6667, 0.2314], ["Ga", 0.8333, 0.1667, 0.2314], ["N", 0.1667, 0.6667, 0.2457], ["N", 0.3333, 1.0, 0.2457], ["N", 0.1667, 0.1667, 0.2457], ["N", 0.3333, 0.5, 0.2457], ["N", 0.5, 0.8333, 0.2457], ["N", 0.5, 0.3333, 0.2457], ["N", 0.6667, 0.6667, 0.2457], ["N", 0.8333, 1.0, 0.2457], ["N", 0.6667, 0.1667, 0.2457], ["N", 0.8333, 0.5, 0.2457], ["N", 0.0, 0.8333, 0.2457], ["N", 1.0, 0.3333, 0.2457], ["H", 0.3333, 1.0, 0.2684], ["H", 0.1667, 0.1667, 0.2684], ["H", 0.3333, 0.5, 0.2684], ["H", 0.5, 0.8333, 0.2684], ["H", 0.6667, 0.6667, 0.2684], ["H", 0.6667, 0.1667, 0.2684], ["H", 0.8333, 0.5, 0.2684], ["H", 0.0, 0.8333, 0.2684], ["H", 1.0, 0.3333, 0.2684], ["O", 0.6571, 0.0027, 0.7171], ["O", 0.3074, 0.8429, 0.7906], ["O", 0.8956, 0.3115, 0.782], ["O", 0.1493, 0.3264, 0.6658], ["O", 0.8418, 0.6577, 0.9593], ["O", 0.0644, 0.0887, 0.8301], ["Lu", 0.3184, 0.3326, 0.6861], ["Lu", 0.5058, 0.1566, 0.9398], ["O", 0.8366, 0.1817, 0.6668], ["Lu", 0.3352, 0.0241, 0.694], ["O", 0.83, 0.6678, 0.6649], ["O", 0.5058, 0.9803, 0.9579], ["Hf", 0.8436, 0.0177, 0.9329], ["O", 0.8241, 0.3316, 0.7235], ["O", 0.4587, 0.0523, 0.8973], ["O", 0.3578, 0.3765, 0.7315], ["O", 0.6149, 0.0123, 0.7918], ["Lu", 0.4948, 0.7852, 0.9326], ["O", 0.4561, 0.3829, 0.8439], ["Lu", 0.4524, 0.0432, 0.8095], ["Lu", 0.9893, 0.8257, 0.6922], ["O", 0.3123, 0.0739, 0.8442], ["O", 0.9007, 0.2377, 0.84], ["Hf", 0.0434, 0.371, 0.8711], ["Lu", 0.1349, 0.9891, 0.9351], ["Lu", 0.0445, 0.0579, 0.7484], ["O", 0.5887, 0.6648, 0.8416], ["Lu", 0.7711, 0.115, 0.7576], ["O", 0.1673, 0.8383, 0.667], ["O", 0.2194, 0.4107, 0.9019], ["Hf", 0.6194, 0.5277, 0.8155], ["O", 0.4765, 0.4747, 0.9586], ["O", 0.499, 0.0041, 0.668], ["O", 0.6957, 0.5449, 0.7343], ["O", 0.6922, 0.859, 0.958], ["O", 0.8398, 0.6357, 0.8989], ["O", 0.3582, 0.67, 0.832], ["O", 0.6875, 0.4085, 0.7863], ["O", 0.6271, 0.2077, 0.8446], ["Lu", 0.6613, 0.5294, 0.9322], ["Lu", 0.4763, 0.2317, 0.8708], ["Hf", 0.5508, 0.8144, 0.8156], ["O", 0.0531, 0.9178, 0.7814], ["O", 0.1642, 0.7653, 0.8463], ["O", 0.3459, 0.6948, 0.6665], ["Lu", 0.0074, 0.6603, 0.9335], ["O", 0.2362, 0.1585, 0.9019], ["Hf", 0.9594, 0.6405, 0.8637], ["O", 0.453, 0.4493, 0.786], ["O", 0.3615, 0.7276, 0.8932], ["O", 0.8649, 0.1806, 0.9585], ["O", 0.3879, 0.1608, 0.7834], ["O", 0.6762, 0.3466, 0.6634], ["Lu", 0.0096, 0.3447, 0.698], ["Lu", 0.2891, 0.2335, 0.8134], ["O", 0.9882, 0.0078, 0.9609], ["O", 0.931, 0.8079, 0.8488], ["Lu", 0.8672, 0.5084, 0.7522], ["Lu", 0.7485, 0.7823, 0.8789], ["O", 0.8608, 0.8705, 0.7215], ["Hf", 0.3281, 0.8672, 0.8761], ["O", 0.0335, 0.6383, 0.7822], ["O", 0.3238, 0.161, 0.9581], ["O", 0.3354, 0.8439, 0.7178], ["O", 0.016, 0.6818, 0.7229], ["O", 0.6493, 0.8453, 0.6666], ["O", 0.1978, 0.5036, 0.7856], ["Hf", 0.9095, 0.908, 0.8104], ["O", 0.0136, 0.5146, 0.8958], ["Lu", 0.6705, 0.5043, 0.6872], ["O", 0.4947, 0.9292, 0.8461], ["Lu", 0.8334, 0.0041, 0.6892], ["O", 0.7555, 0.7096, 0.7938], ["O", 0.0144, 0.5007, 0.6669], ["O", 0.1461, 0.2355, 0.7789], ["Lu", 0.3921, 0.5561, 0.8673], ["O", 0.4964, 0.4884, 0.6652], ["O", 0.1763, 0.3161, 0.9597], ["Hf", 0.0601, 0.316, 0.8037], ["O", 0.0044, 0.5062, 0.9612], ["O", 0.1919, 0.511, 0.7224], ["O", 0.0149, 0.5002, 0.8373], ["O", 0.5045, 0.2122, 0.7152], ["O", 0.9878, 0.9865, 0.6651], ["Lu", 0.1092, 0.0023, 0.8681], ["O", 0.1883, 0.3804, 0.8412], ["Lu", 0.0373, 0.3667, 0.9375], ["Lu", 0.6908, 0.7353, 0.7499], ["O", 0.5617, 0.6326, 0.9041], ["O", 0.5058, 0.7106, 0.7773], ["O", 0.1632, 0.9861, 0.7227], ["O", 0.7506, 0.9252, 0.8378], ["O", 0.8491, 0.9876, 0.7755], ["Lu", 0.1682, 0.6638, 0.6935], ["O", 0.5049, 0.3362, 0.9118], ["O", 0.7768, 0.5221, 0.8415], ["O", 0.9192, 0.2143, 0.8999], ["O", 0.3332, 0.6505, 0.9592], ["O", 0.9551, 0.1606, 0.7237], ["Lu", 0.1615, 0.8332, 0.7571], ["O", 0.6887, 0.9335, 0.9004], ["O", 0.9442, 0.9505, 0.9035], ["O", 0.4998, 0.677, 0.722], ["O", 0.6647, 0.3451, 0.9581], ["Hf", 0.3224, 0.3339, 0.9299], ["Lu", 0.6674, 0.1929, 0.6923], ["Lu", 0.7989, 0.3586, 0.8199], ["O", 0.3212, 0.1669, 0.6643], ["Hf", 0.3459, 0.5332, 0.7527], ["O", 0.1393, 0.8445, 0.8979], ["Lu", 0.5066, 0.3296, 0.7538], ["Hf", 0.4952, 0.825, 0.6961], ["O", 0.1513, 0.8351, 0.9597], ["Lu", 0.716, 0.0737, 0.8633], ["Hf", 0.1863, 0.6585, 0.8108]]}, "definitions": "The barrier for holes is the channel's valence edge less the insulator's, and that for electrons is the insulator's conduction edge less the channel's. By our own rule, the glass's valence edge passes over one filled level for every 20 anions, which in oxides usually puts it 0.2 to 0.7 eV under the highest, and with nitrogen can put it further. Its conduction edge passes over up to as many empty levels that are spread over fewer than ten atoms.", "run_times": ["r²SCAN and HSE06 on the channel's crystal (4 atoms): 11 s on 16 vCPUs (Intel Xeon).", "melt, quench and vibrations of the glass with PET-MAD, 6 runs (98 atoms): 1,496 to 2,487 s each on 4 vCPUs (AMD EPYC, Intel Xeon).", "r²SCAN relaxation of the glass in the DFT code, 6 runs (98 atoms): 164 to 827 s each on 16 vCPUs (AMD EPYC, Intel Xeon).", "levels of the glass in the DFT code, once with HSE06 and twice with dielectric-dependent PBE0, 6 runs (98 atoms): 479 to 1,295 s each on 16 vCPUs (AMD EPYC, Intel Xeon).", "melt and quench of the insulator on the channel with PET-MAD, 10 runs (283 atoms): 950 to 2,119 s each on 16 vCPUs (AMD EPYC, Intel Xeon).", "r²SCAN relaxation of the stack in the DFT code, 10 runs (373 atoms): 383 to 967 s each on 16 vCPUs (AMD EPYC, Intel Xeon)."]}